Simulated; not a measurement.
{"formula": "Pb4Cu(SO4)2(OH)6", "space_group": "P-1", "property": "magnetic ground state among collinear orders", "method": {"name": "r²SCAN", "program": "dft", "known_error": "On insulators without a U in our tests, it told rightly whether a magnet has a net moment or is an antiferromagnet in 124 of 135, missed measured ordered moments by 0.4 μB on average, and gave an order to 9 of 22 that really have none. Its competing phases and elements may have used one too. Put on one zero, their energies agreed within 0.13 meV per atom in nine of ten, but about one magnetic run in fifty ended in another state."}, "notes": ["The moments are spins alone, and a site's is that within a sphere whose radius is about 0.4 of its atom's shortest bond.", "A label such as O5 counts that element's sites, in the structure's order.", "The values with spin–orbit coupling rest on a further run, with no atom moved and the spins started along c. All the others leave it out."], "caution": "Some of these results are doubtful; see the notes after them.", "values": {"magnetic_order": "ferromagnetic", "kind_of_order_is_decided_in_this_method": false, "net_moment_μB_per_formula_unit": 1.0, "magnetisation_T": 0.035, "site_moments_μB": {"Cu": 0.7, "O5": 0.03, "O6": 0.03}, "with_spin_orbit": {"sizes_of_spin_moments_μB": {"Cu": 0.7}, "net_spin_moment_μB_per_formula_unit": 1.0}, "without_it_on_the_same_k_points": {"sizes_of_spin_moments_μB": {"Cu": 0.7}, "net_spin_moment_μB_per_formula_unit": 1.0}, "list_of_orders": [{"order": "spins opposed in none of the Cu–Cu pairs at 5.82 Å and half at 7.99 Å", "energy_meV_per_magnetic_atom": 0.0}, {"order": "spins opposed in none of the Cu–Cu pairs at 5.82 Å and all at 7.99 Å", "energy_meV_per_magnetic_atom": 0.0}, {"order": "parallel spins", "energy_meV_per_magnetic_atom": 0}, {"order": "spins opposed in all of the Cu–Cu pairs at 5.82 Å and half at 7.99 Å", "energy_meV_per_magnetic_atom": 0.1}]}, "structure": {"cell": {"a": 5.816, "b": 7.984, "c": 7.993, "alpha": 112.09, "beta": 97.54, "gamma": 100.16}, "sites": [["Pb", "2i", 0.3699, 0.2549, 0.4885], ["Pb", "2i", 0.4424, 0.7288, 0.9538], ["Cu", "1a", 0, 0, 0], ["H", "2i", 0.157, 0.3432, 0.1953], ["H", "2i", 0.1809, 0.5898, 0.551], ["H", "2i", 0.2178, 0.919, 0.7504], ["S", "2i", 0.0606, 0.7366, 0.2779], ["O", "2i", 0.0836, 0.8085, 0.483], ["O", "2i", 0.1692, 0.5757, 0.2165], ["O", "2i", 0.1906, 0.8847, 0.2301], ["O", "2i", 0.1968, 0.317, 0.8104], ["O", "2i", 0.2102, 0.2312, 0.1861], ["O", "2i", 0.2751, 0.9565, 0.8821], ["O", "2i", 0.3227, 0.564, 0.6041]], "relaxed_in": "r²SCAN", "starting_structure": "a measured one from the Crystallography Open Database"}, "ground_state": {"method": "r²SCAN", "program": "dft", "energy_above_hull_meV_per_atom": 0}, "notes_on_the_results": {"notes": ["By their coarse meshes of k-points, the list's energies can be several meV off.", "The lowest orders that were compared lie within 1 meV per magnetic atom of each other, so in this method the crystal would order only below about 10 K, if at all, unless other pairs of spins couple more strongly.", "The magnetic order is undecided, since the lowest states are too close to rank with confidence. One of them has opposed spins and no net moment, and the values are for another.", "This is the lowest state found from nine collinear starts. The list's distances and energies, per Cu, are from rougher runs with fewer k-points, on the structure relaxed from parallel spins. With the full k-points, and relaxed only where that promised a gain, the best other state lies within 0.1 meV per Cu of it. In the rougher runs, an opposed order at +0.1 meV per Cu has a gap in r²SCAN that is 0.05 eV wider than parallel spins'. The list leaves out further states, from +0.1 up.", "Without a U, the gap in r²SCAN of a compound with moments on an open d shell can be several times too narrow."]}}